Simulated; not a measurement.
{"formula": "Ba0.25Ca0.75Al4", "space_group": "I4/mmm", "property": "random alloy", "of": {"alloy": "Ba1-xCaxAl4", "x": 0.75}, "method": {"name": "r²SCAN on a special quasirandom cell of 80 atoms, at 0 K and without the entropy of mixing", "program": "The DFT code, and icet 4.0 for the arrangement", "known_error": "We have no test on such alloys, and in our tests on eight alloys of two metals, the mixing energy missed the measured or fitted one by 17 meV per atom on average, and by 48 in Cu–Au."}, "notes": ["In our tests two codes' mixing energies differed by up to 1.3 meV per atom, which here would be 0.03 eV in the interaction parameter.", "Neither end member was found to have moments, and the cell was calculated without spin.", "The cell holds only 4 Ba atoms, so it is a rough stand-in for a random alloy.", "The distances are means over each shared site's 16 nearest atoms.", "The formation energy is relative to bcc Ba, fcc Ca and fcc Al."], "values": {"mixing_energy_meV_per_atom": 4.7, "interaction_parameter_eV_per_shared_site": 0.126, "formation_energy_eV_per_atom": -0.228, "density_g_per_cm3": 2.64, "volume_Å3_per_atom": 21.67, "volume_above_vegards_law_percent": 0.0, "mean_nearest_neighbour_distances_Å": {"Ba–Al": 3.51, "Ca–Al": 3.45}}, "structure": {"cell": {"a": 4.397, "c": 11.211}, "sites": [[{"Ba": 0.25, "Ca": 0.75}, "2a", 0, 0, 0], ["Al", "4d", 0, 0.5, 0.25], ["Al", "4e", 0, 0, 0.3847]], "relaxed_in": "r²SCAN", "starting_structure": "one between the relaxed BaAl4 and CaAl4, both begun in the structure of BaAl4, which is a calculated one from the Materials Project"}, "ground_state": {"method": "r²SCAN", "program": "dft", "energy_above_hull_meV_per_atom": 5}, "notes_on_the_results": {"notes": ["The mixing energy takes the end members on the cell's own k-points, and would be 4.2 meV per atom with them on their usual meshes. In our tests on small cells of metals, the k-points left errors of up to 4 meV per atom in the mixing energy.", "The structure is the supercell's average, in BaAl4's symmetry, and the atoms lie up to 0.14 Å from its sites. A learned potential took the relaxation's first steps, and DFT finished it."]}, "run_times": {"this_property": ["r²SCAN single point, 4 runs (5 atoms): from 4 s (256 k-points, light settings) to 9 s (256 k-points, spin-polarised, light settings) on 4 vCPUs, summing to 25 s.", "r²SCAN relaxation (5 atoms, 400 k-points, 5 steps): 9 s on 4 vCPUs (Intel Xeon 6975P-C).", "r²SCAN single point with band energies, 3 runs (5 atoms, 400 k-points): from 5 s (bands at 153 k-points) to 8 s (bands at 73 k-points) on 4 vCPUs, summing to 18 s.", "r²SCAN single point with band energies (5 atoms, 400 k-points, bands at 548 k-points): 9 s on 16 vCPUs (Intel Xeon).", "The learned potential PET-MAD, first guess at the structure, which DFT may not use (5 atoms): 10 s on 4 vCPUs (AMD EPYC).", "r²SCAN single point, 4 runs (5 atoms): from 5 s (288 k-points, light settings) to 7 s (288 k-points, spin-polarised, light settings) on 4 vCPUs (AMD EPYC), summing to 26 s.", "r²SCAN single point, 3 runs: from 11 s (5 atoms, 960 k-points) to 3.0 min (80 atoms, 60 k-points) on 16 vCPUs, summing to 3.4 min.", "r²SCAN relaxation, 2 runs (5 atoms, 5 steps): 7 s (400 k-points) and 11 s (864 k-points) on 4 vCPUs (AMD EPYC).", "r²SCAN relaxation (80 atoms, 3×3×3 k-mesh, 4 steps): 1.7 min on 16 vCPUs (AMD EPYC).", "r²SCAN single point with band energies, 3 runs (5 atoms, 512 k-points): from 6 s (bands at 51 k-points) to 11 s (bands at 184 k-points) on 4 vCPUs (AMD EPYC), summing to 24 s.", "r²SCAN single point with band energies (5 atoms, 512 k-points, bands at 626 k-points): 7 s on 16 vCPUs (AMD EPYC).", "The learned potential PET-MAD, relaxations of the shaken end members, with the choice of their supercell, 2 runs: 36 s (80 atoms) and 51 s (125 atoms) on 4 vCPUs (AMD EPYC).", "HSE06 single point with band energies, 2 runs (5 atoms, 147 k-points, bands at 7 k-points): 8 s each on 16 vCPUs (AMD EPYC).", "icet and the learned potential PET-MAD, search for a special quasirandom structure, and its relaxation to start DFT from (80 atoms): 41 s on 4 vCPUs (AMD EPYC).", "Together these used 1.8 vCPU-hours.", "Its runs, timed or not, include those on its pure end members."]}}